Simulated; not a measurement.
{"material": "amorphous Y₀.₇Zr₀.₃O₁.₆₅ on 4H-SiC", "family": "amorphous insulators on GaN and silicon carbide", "design": {"channel": "4H-SiC", "host": "Y", "guest": "Zr", "share": 0.3, "nitrogen": 0}, "what": "one periodic stack of partly crystallised Y₀.₇Zr₀.₃O₁.₆₅ and 4H-SiC(0001), with two interfaces", "formula": "Y24Zr10C120H24O68Si120", "method": "Quenched from the melt with the learned potential PET-MAD, and partly relaxed in r²SCAN with the channel's inner planes held. The barriers use this stack's line-up, HSE06 edges for the channel, and dielectric-dependent PBE0 edges for the vibrating glass. The channel is two mirrored halves, whose backs are capped with hydrogen and face each other across a gap.", "check_against_measurements": {"summary": "Barriers for holes were compared with 18 photoemission values from three groups, mostly of simple oxides on GaN. A change of insulator within one group's values was 0.63 eV off, against 1.03 eV for predicting no change, but among the metal oxides alone it was hardly better than predicting no change. Barriers for electrons failed the same check (1.6 eV off, no better than no change), and oxynitrides, the interface's own dipole and the other properties are unchecked.", "properties": {"barrier for holes": {"bar": "missed, with an error in a change of 0.63 eV, where 0.5 was allowed and predicting no change gives 1.03", "least_change_taken_as_resolved": "0.65 eV"}}, "failed": {"barrier for electrons": "an error in a change of 1.63 eV, against a bar of 0.50 and 1.60 for predicting no change"}}, "known_limit": "Against 12 measured cases on GaN and SiC, ten of this method's conduction edges were within about 0.8 eV, as often high as low. MgO's was about 3 eV too low, and that of an oxide of Al and Ti 1.5 eV too high. So a change in the barrier for electrons between insulators was no better than predicting none.", "caveats": ["By our own rule, a cell is partly crystallised if its cations' strongest Bragg peak is over half a perfect crystal's. Glassy ones have 0.15 to 0.4 of it, and some lie between.", "The hybrid's gaps of these glasses can miss those of real films by about 2 eV either way. Silica's is 9.9 eV against a measured 8.9 (Afanas'ev and Stesmans, 2000), and MgO's barriers on GaN are 2.3 eV for holes and 0.1 for electrons, against a measured 1.2 and 2.8 (Supardan and colleagues, 2019)."], "caution": "Some of these results are doubtful; see the notes after them.", "quench_ps": 13.8, "partly_crystallised": true, "strongest_bragg_peak_of_the_cations": 0.542, "barriers_ev": {"electrons": 1.226, "holes": 1.666}, "r2scan_gap_at_one_k_point_ev": 1.536, "largest_force_left_ev_angstrom": 0.043, "structure_from_learned_potential": {"lattice_angstrom": [[9.228, 5.328, 0.0], [-9.228, 5.328, 0.0], [0.0, 0.0, 44.921]], "sites_fractional": [["Si", 0.996, 0.4941, 0.6092], ["Si", 0.168, 0.8255, 0.6109], ["Si", 0.0069, 0.005, 0.6092], ["Si", 0.1698, 0.3393, 0.6108], ["Si", 0.3425, 0.6703, 0.61], ["Si", 0.3303, 0.1623, 0.6117], ["Si", 0.499, 0.4967, 0.6124], ["Si", 0.6742, 0.8386, 0.6122], ["Si", 0.5062, 0.0044, 0.6126], ["Si", 0.6647, 0.3373, 0.6118], ["Si", 0.8368, 0.6687, 0.6016], ["Si", 0.8401, 0.1659, 0.6095], ["C", 0.1683, 0.6615, 0.5963], ["C", 0.3344, 0.9968, 0.5976], ["C", 0.17, 0.1709, 0.5959], ["C", 0.3389, 0.5026, 0.5962], ["C", 0.5081, 0.8385, 0.5969], ["C", 0.4981, 0.3317, 0.5971], ["C", 0.667, 0.6668, 0.5978], ["C", 0.8369, 0.9987, 0.5957], ["C", 0.6717, 0.1718, 0.5976], ["C", 0.8323, 0.5, 0.5954], ["C", 0.0051, 0.8353, 0.5959], ["C", 0.0019, 0.3327, 0.5952], ["Si", 0.1676, 0.6657, 0.5543], ["Si", 0.334, 0.9994, 0.555], ["Si", 0.1675, 0.1681, 0.5542], ["Si", 0.3341, 0.4999, 0.5544], ["Si", 0.5017, 0.8349, 0.5547], ["Si", 0.4988, 0.3324, 0.5548], ["Si", 0.6653, 0.6665, 0.5539], ["Si", 0.8334, 1.0, 0.554], ["Si", 0.6669, 0.1674, 0.5549], ["Si", 0.8327, 0.4989, 0.553], ["Si", 0.0018, 0.8344, 0.5532], ["Si", 0.0007, 0.3331, 0.5538], ["C", 0.1667, 0.5, 0.5401], ["C", 0.3333, 0.8333, 0.5401], ["C", 0.1667, 1.0, 0.5401], ["C", 0.3333, 0.3333, 0.5401], ["C", 0.5, 0.6667, 0.5401], ["C", 0.5, 0.1667, 0.5401], ["C", 0.6667, 0.5, 0.5401], ["C", 0.8333, 0.8333, 0.5401], ["C", 0.6667, 1.0, 0.5401], ["C", 0.8333, 0.3333, 0.5401], ["C", 0.0, 0.6667, 0.5401], ["C", 0.0, 0.1667, 0.5401], ["Si", 0.1667, 0.5, 0.498], ["Si", 0.3333, 0.8333, 0.498], ["Si", 0.1667, 1.0, 0.498], ["Si", 0.3333, 0.3333, 0.498], ["Si", 0.5, 0.6667, 0.498], ["Si", 0.5, 0.1667, 0.498], ["Si", 0.6667, 0.5, 0.498], ["Si", 0.8333, 0.8333, 0.498], ["Si", 0.6667, 1.0, 0.498], ["Si", 0.8333, 0.3333, 0.498], ["Si", 0.0, 0.6667, 0.498], ["Si", 0.0, 0.1667, 0.498], ["C", 0.1667, 0.6667, 0.4839], ["C", 0.3333, 0.0, 0.4839], ["C", 0.1667, 0.1667, 0.4839], ["C", 0.3333, 0.5, 0.4839], ["C", 0.5, 0.8333, 0.4839], ["C", 0.5, 0.3333, 0.4839], ["C", 0.6667, 0.6667, 0.4839], ["C", 0.8333, 0.0, 0.4839], ["C", 0.6667, 0.1667, 0.4839], ["C", 0.8333, 0.5, 0.4839], ["C", 0.0, 0.8333, 0.4839], ["C", 0.0, 0.3333, 0.4839], ["Si", 0.1667, 0.6667, 0.4419], ["Si", 0.3333, 0.0, 0.4419], ["Si", 0.1667, 0.1667, 0.4419], ["Si", 0.3333, 0.5, 0.4419], ["Si", 0.5, 0.8333, 0.4419], ["Si", 0.5, 0.3333, 0.4419], ["Si", 0.6667, 0.6667, 0.4419], ["Si", 0.8333, 0.0, 0.4419], ["Si", 0.6667, 0.1667, 0.4419], ["Si", 0.8333, 0.5, 0.4419], ["Si", 0.0, 0.8333, 0.4419], ["Si", 0.0, 0.3333, 0.4419], ["C", 1.0, 0.5, 0.428], ["C", 0.1667, 0.8333, 0.428], ["C", 0.0, 0.0, 0.428], ["C", 0.1667, 0.3333, 0.428], ["C", 0.3333, 0.6667, 0.428], ["C", 0.3333, 0.1667, 0.428], ["C", 0.5, 0.5, 0.428], ["C", 0.6667, 0.8333, 0.428], ["C", 0.5, 1.0, 0.428], ["C", 0.6667, 0.3333, 0.428], ["C", 0.8333, 0.6667, 0.428], ["C", 0.8333, 0.1667, 0.428], ["Si", 1.0, 0.5, 0.3859], ["Si", 0.1667, 0.8333, 0.3859], ["Si", 0.0, 0.0, 0.3859], ["Si", 0.1667, 0.3333, 0.3859], ["Si", 0.3333, 0.6667, 0.3859], ["Si", 0.3333, 0.1667, 0.3859], ["Si", 0.5, 0.5, 0.3859], ["Si", 0.6667, 0.8333, 0.3859], ["Si", 0.5, 1.0, 0.3859], ["Si", 0.6667, 0.3333, 0.3859], ["Si", 0.8333, 0.6667, 0.3859], ["Si", 0.8333, 0.1667, 0.3859], ["C", 0.1667, 0.6667, 0.3718], ["C", 0.3333, 0.0, 0.3718], ["C", 0.1667, 0.1667, 0.3718], ["C", 0.3333, 0.5, 0.3718], ["C", 0.5, 0.8333, 0.3718], ["C", 0.5, 0.3333, 0.3718], ["C", 0.6667, 0.6667, 0.3718], ["C", 0.8333, 0.0, 0.3718], ["C", 0.6667, 0.1667, 0.3718], ["C", 0.8333, 0.5, 0.3718], ["C", 0.0, 0.8333, 0.3718], ["C", 0.0, 0.3333, 0.3718], ["H", 0.1667, 0.6667, 0.348], ["H", 0.3333, 0.0, 0.348], ["H", 0.1667, 0.1667, 0.348], ["H", 0.3333, 0.5, 0.348], ["H", 0.5, 0.8333, 0.348], ["H", 0.5, 0.3333, 0.348], ["H", 0.6667, 0.6667, 0.348], ["H", 0.8333, 0.0, 0.348], ["H", 0.6667, 0.1667, 0.348], ["H", 0.8333, 0.5, 0.348], ["H", 0.0, 0.8333, 0.348], ["H", 0.0, 0.3333, 0.348], ["Si", 0.9975, 0.5058, 0.9992], ["Si", 0.1696, 0.8436, 0.9989], ["Si", 0.9966, 0.0031, 0.9979], ["Si", 0.1663, 0.339, 0.9977], ["Si", 0.3297, 0.6708, 0.9997], ["Si", 0.333, 0.1714, 0.0005], ["Si", 0.4999, 0.5047, 0.999], ["Si", 0.6611, 0.8331, 0.0001], ["Si", 0.4975, 0.0023, 0.9998], ["Si", 0.6651, 0.3365, 0.0028], ["Si", 0.8284, 0.6713, 0.0013], ["Si", 0.8295, 0.1668, 0.9989], ["C", 0.1638, 0.6717, 0.0136], ["C", 0.3344, 0.0056, 0.0144], ["C", 0.1646, 0.1706, 0.0129], ["C", 0.3322, 0.5034, 0.0133], ["C", 0.4968, 0.8364, 0.0143], ["C", 0.4986, 0.3381, 0.0145], ["C", 0.6623, 0.6687, 0.015], ["C", 0.83, 0.0011, 0.0135], ["C", 0.6646, 0.1674, 0.0142], ["C", 0.8328, 0.5048, 0.0147], ["C", 0.9998, 0.8379, 0.0136], ["C", 0.9981, 0.3367, 0.0126], ["Si", 0.1659, 0.6675, 0.0556], ["Si", 0.3334, 0.0006, 0.0561], ["Si", 0.1659, 0.1673, 0.0553], ["Si", 0.3331, 0.5004, 0.0554], ["Si", 0.4995, 0.8338, 0.056], ["Si", 0.4999, 0.3343, 0.0563], ["Si", 0.6656, 0.667, 0.0563], ["Si", 0.833, 0.0002, 0.0555], ["Si", 0.6663, 0.1666, 0.0562], ["Si", 0.8333, 0.5005, 0.0564], ["Si", 0.0003, 0.8345, 0.0556], ["Si", 0.0001, 0.3339, 0.0552], ["C", 0.1667, 0.5, 0.0699], ["C", 0.3333, 0.8333, 0.0699], ["C", 0.1667, 1.0, 0.0699], ["C", 0.3333, 0.3333, 0.0699], ["C", 0.5, 0.6667, 0.0699], ["C", 0.5, 0.1667, 0.0699], ["C", 0.6667, 0.5, 0.0699], ["C", 0.8333, 0.8333, 0.0699], ["C", 0.6667, 1.0, 0.0699], ["C", 0.8333, 0.3333, 0.0699], ["C", 0.0, 0.6667, 0.0699], ["C", 0.0, 0.1667, 0.0699], ["Si", 0.1667, 0.5, 0.1121], ["Si", 0.3333, 0.8333, 0.1121], ["Si", 0.1667, 1.0, 0.1121], ["Si", 0.3333, 0.3333, 0.1121], ["Si", 0.5, 0.6667, 0.1121], ["Si", 0.5, 0.1667, 0.1121], ["Si", 0.6667, 0.5, 0.1121], ["Si", 0.8333, 0.8333, 0.1121], ["Si", 0.6667, 1.0, 0.1121], ["Si", 0.8333, 0.3333, 0.1121], ["Si", 0.0, 0.6667, 0.1121], ["Si", 0.0, 0.1667, 0.1121], ["C", 0.1667, 0.6667, 0.1261], ["C", 0.3333, 0.0, 0.1261], ["C", 0.1667, 0.1667, 0.1261], ["C", 0.3333, 0.5, 0.1261], ["C", 0.5, 0.8333, 0.1261], ["C", 0.5, 0.3333, 0.1261], ["C", 0.6667, 0.6667, 0.1261], ["C", 0.8333, 0.0, 0.1261], ["C", 0.6667, 0.1667, 0.1261], ["C", 0.8333, 0.5, 0.1261], ["C", 0.0, 0.8333, 0.1261], ["C", 0.0, 0.3333, 0.1261], ["Si", 0.1667, 0.6667, 0.1682], ["Si", 0.3333, 0.0, 0.1682], ["Si", 0.1667, 0.1667, 0.1682], ["Si", 0.3333, 0.5, 0.1682], ["Si", 0.5, 0.8333, 0.1682], ["Si", 0.5, 0.3333, 0.1682], ["Si", 0.6667, 0.6667, 0.1682], ["Si", 0.8333, 0.0, 0.1682], ["Si", 0.6667, 0.1667, 0.1682], ["Si", 0.8333, 0.5, 0.1682], ["Si", 0.0, 0.8333, 0.1682], ["Si", 0.0, 0.3333, 0.1682], ["C", 1.0, 0.5, 0.182], ["C", 0.1667, 0.8333, 0.182], ["C", 0.0, 0.0, 0.182], ["C", 0.1667, 0.3333, 0.182], ["C", 0.3333, 0.6667, 0.182], ["C", 0.3333, 0.1667, 0.182], ["C", 0.5, 0.5, 0.182], ["C", 0.6667, 0.8333, 0.182], ["C", 0.5, 1.0, 0.182], ["C", 0.6667, 0.3333, 0.182], ["C", 0.8333, 0.6667, 0.182], ["C", 0.8333, 0.1667, 0.182], ["Si", 1.0, 0.5, 0.2242], ["Si", 0.1667, 0.8333, 0.2242], ["Si", 0.0, 0.0, 0.2242], ["Si", 0.1667, 0.3333, 0.2242], ["Si", 0.3333, 0.6667, 0.2242], ["Si", 0.3333, 0.1667, 0.2242], ["Si", 0.5, 0.5, 0.2242], ["Si", 0.6667, 0.8333, 0.2242], ["Si", 0.5, 1.0, 0.2242], ["Si", 0.6667, 0.3333, 0.2242], ["Si", 0.8333, 0.6667, 0.2242], ["Si", 0.8333, 0.1667, 0.2242], ["C", 0.1667, 0.6667, 0.2382], ["C", 0.3333, 0.0, 0.2382], ["C", 0.1667, 0.1667, 0.2382], ["C", 0.3333, 0.5, 0.2382], ["C", 0.5, 0.8333, 0.2382], ["C", 0.5, 0.3333, 0.2382], ["C", 0.6667, 0.6667, 0.2382], ["C", 0.8333, 0.0, 0.2382], ["C", 0.6667, 0.1667, 0.2382], ["C", 0.8333, 0.5, 0.2382], ["C", 0.0, 0.8333, 0.2382], ["C", 0.0, 0.3333, 0.2382], ["H", 0.1667, 0.6667, 0.2621], ["H", 0.3333, 0.0, 0.2621], ["H", 0.1667, 0.1667, 0.2621], ["H", 0.3333, 0.5, 0.2621], ["H", 0.5, 0.8333, 0.2621], ["H", 0.5, 0.3333, 0.2621], ["H", 0.6667, 0.6667, 0.2621], ["H", 0.8333, 0.0, 0.2621], ["H", 0.6667, 0.1667, 0.2621], ["H", 0.8333, 0.5, 0.2621], ["H", 0.0, 0.8333, 0.2621], ["H", 0.0, 0.3333, 0.2621], ["O", 0.1763, 0.3613, 0.6466], ["O", 0.1201, 0.9126, 0.8521], ["O", 0.3572, 0.6815, 0.6462], ["Y", 0.7687, 0.3431, 0.9389], ["Zr", 0.4827, 0.8293, 0.9327], ["O", 0.6737, 0.0505, 0.791], ["O", 0.8183, 0.5944, 0.7248], ["O", 0.4024, 0.7258, 0.8476], ["O", 0.9863, 0.5115, 0.9628], ["O", 0.5012, 0.4177, 0.7135], ["O", 0.258, 0.1217, 0.9059], ["O", 0.8153, 0.1635, 0.9629], ["O", 0.5553, 0.2418, 0.9172], ["Y", 0.6563, 0.4199, 0.874], ["O", 0.1318, 0.1241, 0.8097], ["O", 0.1747, 0.3522, 0.9613], ["O", 0.9111, 0.8511, 0.6929], ["O", 0.7238, 0.0407, 0.6985], ["Y", 0.8797, 0.0021, 0.7994], ["Y", 0.5068, 0.8468, 0.68], ["O", 0.8936, 0.2578, 0.7541], ["Zr", 0.888, 0.0167, 0.6772], ["Zr", 0.0848, 0.3408, 0.73], ["O", 0.8544, 0.1555, 0.6458], ["O", 0.2796, 0.7803, 0.698], ["Y", 0.6631, 0.6616, 0.9281], ["O", 0.1387, 0.8737, 0.7361], ["O", 0.4244, 0.7318, 0.7567], ["Y", 0.3389, 0.341, 0.93], ["Zr", 0.2515, 0.7647, 0.7451], ["O", 0.2493, 0.3821, 0.7582], ["Y", 0.3493, 0.3376, 0.7974], ["Y", 0.9572, 0.3131, 0.8658], ["Y", 0.313, 0.3163, 0.6783], ["O", 0.088, 0.5569, 0.747], ["O", 0.764, 0.428, 0.7822], ["O", 0.4169, 0.0056, 0.827], ["O", 0.8001, 0.6184, 0.851], ["O", 0.6853, 0.2716, 0.7222], ["O", 0.3456, 0.1826, 0.9645], ["O", 0.9417, 0.8232, 0.7902], ["Zr", 0.863, 0.4492, 0.7438], ["O", 0.6431, 0.8197, 0.9641], ["O", 0.4938, 0.9999, 0.963], ["Y", 0.9165, 0.8194, 0.7416], ["O", 0.522, 0.0126, 0.6487], ["O", 0.884, 0.8418, 0.9092], ["O", 0.9506, 0.0935, 0.8645], ["Y", 0.6759, 0.5978, 0.686], ["O", 0.1467, 0.7979, 0.6464], ["Y", 0.4697, 0.8445, 0.8061], ["Zr", 0.4418, 0.5648, 0.7392], ["O", 0.3141, 0.1526, 0.6475], ["O", 0.1924, 0.3443, 0.8966], ["O", 0.0157, 0.0054, 0.6452], ["Zr", 0.3779, 0.0656, 0.9301], ["O", 0.3793, 0.6342, 0.9124], ["O", 0.1461, 0.5339, 0.8689], ["O", 0.6706, 0.3585, 0.6478], ["O", 0.8141, 0.6693, 0.9658], ["O", 0.3118, 0.1343, 0.7056], ["Y", 0.7229, 0.6001, 0.806], ["O", 0.9652, 0.4024, 0.7015], ["O", 0.4064, 0.1815, 0.7762], ["O", 0.267, 0.4859, 0.7049], ["O", 0.1846, 0.8698, 0.9631], ["O", 0.9147, 0.3016, 0.9118], ["O", 0.5808, 0.7071, 0.707], ["Y", 0.9928, 0.7453, 0.9336], ["O", 0.0542, 0.176, 0.7021], ["O", 0.5043, 0.5018, 0.9627], ["O", 0.7535, 0.294, 0.8512], ["Y", 0.1788, 0.1633, 0.8629], ["O", 0.3234, 0.6782, 0.9639], ["Zr", 0.7058, 0.0695, 0.7448], ["Y", 0.1565, 0.5652, 0.673], ["O", 0.546, 0.3772, 0.8274], ["O", 0.7259, 0.8201, 0.8236], ["Y", 0.1684, 0.9289, 0.6844], ["Y", 0.8769, 0.0513, 0.9265], ["Zr", 0.4691, 0.1976, 0.7337], ["O", 0.2524, 0.7964, 0.7892], ["O", 0.8187, 0.9614, 0.7522], ["Y", 0.2431, 0.7892, 0.8683], ["O", 0.6622, 0.8853, 0.9106], ["O", 0.784, 0.5325, 0.9154], ["O", 0.9666, 0.4727, 0.6446], ["O", 0.2824, 0.3781, 0.84], ["Y", 0.8811, 0.8395, 0.861], ["Y", 0.61, 0.2178, 0.8124], ["Y", 0.7738, 0.2675, 0.6744], ["O", 0.5335, 0.5442, 0.7764], ["Y", 0.1973, 0.9568, 0.8037], ["O", 0.3998, 0.9219, 0.9047], ["Y", 0.1418, 0.5094, 0.9263], ["Zr", 0.3453, 0.5382, 0.8694], ["O", 0.5047, 0.4929, 0.8935], ["O", 0.5032, 0.4965, 0.649], ["O", 0.1249, 0.6943, 0.9086], ["O", 0.988, 0.0047, 0.9622], ["O", 0.4854, 0.0108, 0.7382], ["O", 0.6898, 0.8434, 0.649]]}, "structure_after_r2scan": {"lattice_angstrom": [[9.228, 5.328, 0.0], [-9.228, 5.328, 0.0], [0.0, 0.0, 44.921]], "sites_fractional": [["Si", 0.996, 0.4933, 0.6093], ["Si", 0.1671, 0.8246, 0.6104], ["Si", 0.0056, 0.0029, 0.609], ["Si", 0.1688, 0.3365, 0.6106], ["Si", 0.3396, 0.6674, 0.6097], ["Si", 0.3302, 0.1604, 0.6112], ["Si", 0.4967, 0.4935, 0.6123], ["Si", 0.6724, 0.8358, 0.6117], ["Si", 0.505, 0.002, 0.6128], ["Si", 0.6647, 0.3367, 0.612], ["Si", 0.8363, 0.6674, 0.6018], ["Si", 0.8398, 0.1639, 0.6098], ["C", 0.1673, 0.6606, 0.596], ["C", 0.3344, 0.9955, 0.5973], ["C", 0.1692, 0.1689, 0.5959], ["C", 0.3373, 0.5004, 0.5961], ["C", 0.506, 0.8361, 0.5969], ["C", 0.4981, 0.33, 0.597], ["C", 0.6659, 0.6644, 0.5978], ["C", 0.8358, 0.9971, 0.5956], ["C", 0.6712, 0.1702, 0.598], ["C", 0.8321, 0.4989, 0.5954], ["C", 0.0039, 0.834, 0.5955], ["C", 0.0012, 0.331, 0.5953], ["Si", 0.1674, 0.6653, 0.5542], ["Si", 0.3341, 0.999, 0.555], ["Si", 0.1672, 0.1679, 0.5543], ["Si", 0.3338, 0.4993, 0.5544], ["Si", 0.5014, 0.8347, 0.5548], ["Si", 0.4988, 0.332, 0.5548], ["Si", 0.6653, 0.666, 0.5538], ["Si", 0.8334, 0.9999, 0.554], ["Si", 0.6669, 0.1672, 0.5551], ["Si", 0.8328, 0.4989, 0.5531], ["Si", 0.0014, 0.8341, 0.5531], ["Si", 0.0008, 0.3328, 0.554], ["C", 0.1667, 0.5, 0.5401], ["C", 0.3333, 0.8333, 0.5401], ["C", 0.1667, 1.0, 0.5401], ["C", 0.3333, 0.3333, 0.5401], ["C", 0.5, 0.6667, 0.5401], ["C", 0.5, 0.1667, 0.5401], ["C", 0.6667, 0.5, 0.5401], ["C", 0.8333, 0.8333, 0.5401], ["C", 0.6667, 1.0, 0.5401], ["C", 0.8333, 0.3333, 0.5401], ["C", 0.0, 0.6667, 0.5401], ["C", 0.0, 0.1667, 0.5401], ["Si", 0.1667, 0.5, 0.498], ["Si", 0.3333, 0.8333, 0.498], ["Si", 0.1667, 1.0, 0.498], ["Si", 0.3333, 0.3333, 0.498], ["Si", 0.5, 0.6667, 0.498], ["Si", 0.5, 0.1667, 0.498], ["Si", 0.6667, 0.5, 0.498], ["Si", 0.8333, 0.8333, 0.498], ["Si", 0.6667, 1.0, 0.498], ["Si", 0.8333, 0.3333, 0.498], ["Si", 0.0, 0.6667, 0.498], ["Si", 0.0, 0.1667, 0.498], ["C", 0.1667, 0.6667, 0.4839], ["C", 0.3333, 0.0, 0.4839], ["C", 0.1667, 0.1667, 0.4839], ["C", 0.3333, 0.5, 0.4839], ["C", 0.5, 0.8333, 0.4839], ["C", 0.5, 0.3333, 0.4839], ["C", 0.6667, 0.6667, 0.4839], ["C", 0.8333, 0.0, 0.4839], ["C", 0.6667, 0.1667, 0.4839], ["C", 0.8333, 0.5, 0.4839], ["C", 0.0, 0.8333, 0.4839], ["C", 0.0, 0.3333, 0.4839], ["Si", 0.1667, 0.6667, 0.4419], ["Si", 0.3333, 0.0, 0.4419], ["Si", 0.1667, 0.1667, 0.4419], ["Si", 0.3333, 0.5, 0.4419], ["Si", 0.5, 0.8333, 0.4419], ["Si", 0.5, 0.3333, 0.4419], ["Si", 0.6667, 0.6667, 0.4419], ["Si", 0.8333, 0.0, 0.4419], ["Si", 0.6667, 0.1667, 0.4419], ["Si", 0.8333, 0.5, 0.4419], ["Si", 0.0, 0.8333, 0.4419], ["Si", 0.0, 0.3333, 0.4419], ["C", 1.0, 0.5, 0.428], ["C", 0.1667, 0.8333, 0.428], ["C", 0.0, 0.0, 0.428], ["C", 0.1667, 0.3333, 0.428], ["C", 0.3333, 0.6667, 0.428], ["C", 0.3333, 0.1667, 0.428], ["C", 0.5, 0.5, 0.428], ["C", 0.6667, 0.8333, 0.428], ["C", 0.5, 1.0, 0.428], ["C", 0.6667, 0.3333, 0.428], ["C", 0.8333, 0.6667, 0.428], ["C", 0.8333, 0.1667, 0.428], ["Si", 1.0, 0.5, 0.3859], ["Si", 0.1667, 0.8333, 0.3859], ["Si", 0.0, 0.0, 0.3859], ["Si", 0.1667, 0.3333, 0.3859], ["Si", 0.3333, 0.6667, 0.3859], ["Si", 0.3333, 0.1667, 0.3859], ["Si", 0.5, 0.5, 0.3859], ["Si", 0.6667, 0.8333, 0.3859], ["Si", 0.5, 1.0, 0.3859], ["Si", 0.6667, 0.3333, 0.3859], ["Si", 0.8333, 0.6667, 0.3859], ["Si", 0.8333, 0.1667, 0.3859], ["C", 0.1667, 0.6667, 0.3718], ["C", 0.3333, 0.0, 0.3718], ["C", 0.1667, 0.1667, 0.3718], ["C", 0.3333, 0.5, 0.3718], ["C", 0.5, 0.8333, 0.3718], ["C", 0.5, 0.3333, 0.3718], ["C", 0.6667, 0.6667, 0.3718], ["C", 0.8333, 0.0, 0.3718], ["C", 0.6667, 0.1667, 0.3718], ["C", 0.8333, 0.5, 0.3718], ["C", 0.0, 0.8333, 0.3718], ["C", 0.0, 0.3333, 0.3718], ["H", 0.1667, 0.6667, 0.348], ["H", 0.3333, 0.0, 0.348], ["H", 0.1667, 0.1667, 0.348], ["H", 0.3333, 0.5, 0.348], ["H", 0.5, 0.8333, 0.348], ["H", 0.5, 0.3333, 0.348], ["H", 0.6667, 0.6667, 0.348], ["H", 0.8333, 0.0, 0.348], ["H", 0.6667, 0.1667, 0.348], ["H", 0.8333, 0.5, 0.348], ["H", 0.0, 0.8333, 0.348], ["H", 0.0, 0.3333, 0.348], ["Si", 0.9987, 0.5017, 0.999], ["Si", 0.1683, 0.84, 0.9987], ["Si", 0.9967, 0.0009, 0.9977], ["Si", 0.1675, 0.3364, 0.9977], ["Si", 0.3293, 0.6678, 0.9995], ["Si", 0.331, 0.1662, 0.0007], ["Si", 0.4997, 0.5035, 0.9992], ["Si", 0.6608, 0.8303, 0.9999], ["Si", 0.4952, 0.9972, 0.9997], ["Si", 0.6631, 0.3344, 0.0094], ["Si", 0.828, 0.6704, 0.001], ["Si", 0.8324, 0.1641, 0.9984], ["C", 0.163, 0.6686, 0.0133], ["C", 0.3336, 0.0021, 0.0144], ["C", 0.1646, 0.1681, 0.0129], ["C", 0.3325, 0.5016, 0.0133], ["C", 0.4968, 0.8339, 0.0142], ["C", 0.4967, 0.3353, 0.0147], ["C", 0.6626, 0.6667, 0.015], ["C", 0.8298, 0.9988, 0.0133], ["C", 0.6648, 0.1663, 0.0132], ["C", 0.8322, 0.5019, 0.0141], ["C", 0.9992, 0.8354, 0.0133], ["C", 0.9986, 0.3339, 0.0124], ["Si", 0.1661, 0.6669, 0.0554], ["Si", 0.3326, 0.9992, 0.056], ["Si", 0.1655, 0.1664, 0.0552], ["Si", 0.3333, 0.5006, 0.0553], ["Si", 0.4989, 0.8329, 0.0558], ["Si", 0.4986, 0.3339, 0.0571], ["Si", 0.6655, 0.6672, 0.0562], ["Si", 0.8333, 0.9997, 0.0553], ["Si", 0.6664, 0.1656, 0.0567], ["Si", 0.8341, 0.501, 0.057], ["Si", 0.0001, 0.8345, 0.0553], ["Si", 0.0007, 0.3333, 0.055], ["C", 0.1667, 0.5, 0.0699], ["C", 0.3333, 0.8333, 0.0699], ["C", 0.1667, 1.0, 0.0699], ["C", 0.3333, 0.3333, 0.0699], ["C", 0.5, 0.6667, 0.0699], ["C", 0.5, 0.1667, 0.0699], ["C", 0.6667, 0.5, 0.0699], ["C", 0.8333, 0.8333, 0.0699], ["C", 0.6667, 1.0, 0.0699], ["C", 0.8333, 0.3333, 0.0699], ["C", 0.0, 0.6667, 0.0699], ["C", 0.0, 0.1667, 0.0699], ["Si", 0.1667, 0.5, 0.1121], ["Si", 0.3333, 0.8333, 0.1121], ["Si", 0.1667, 1.0, 0.1121], ["Si", 0.3333, 0.3333, 0.1121], ["Si", 0.5, 0.6667, 0.1121], ["Si", 0.5, 0.1667, 0.1121], ["Si", 0.6667, 0.5, 0.1121], ["Si", 0.8333, 0.8333, 0.1121], ["Si", 0.6667, 1.0, 0.1121], ["Si", 0.8333, 0.3333, 0.1121], ["Si", 0.0, 0.6667, 0.1121], ["Si", 0.0, 0.1667, 0.1121], ["C", 0.1667, 0.6667, 0.1261], ["C", 0.3333, 0.0, 0.1261], ["C", 0.1667, 0.1667, 0.1261], ["C", 0.3333, 0.5, 0.1261], ["C", 0.5, 0.8333, 0.1261], ["C", 0.5, 0.3333, 0.1261], ["C", 0.6667, 0.6667, 0.1261], ["C", 0.8333, 0.0, 0.1261], ["C", 0.6667, 0.1667, 0.1261], ["C", 0.8333, 0.5, 0.1261], ["C", 0.0, 0.8333, 0.1261], ["C", 0.0, 0.3333, 0.1261], ["Si", 0.1667, 0.6667, 0.1682], ["Si", 0.3333, 0.0, 0.1682], ["Si", 0.1667, 0.1667, 0.1682], ["Si", 0.3333, 0.5, 0.1682], ["Si", 0.5, 0.8333, 0.1682], ["Si", 0.5, 0.3333, 0.1682], ["Si", 0.6667, 0.6667, 0.1682], ["Si", 0.8333, 0.0, 0.1682], ["Si", 0.6667, 0.1667, 0.1682], ["Si", 0.8333, 0.5, 0.1682], ["Si", 0.0, 0.8333, 0.1682], ["Si", 0.0, 0.3333, 0.1682], ["C", 1.0, 0.5, 0.182], ["C", 0.1667, 0.8333, 0.182], ["C", 0.0, 0.0, 0.182], ["C", 0.1667, 0.3333, 0.182], ["C", 0.3333, 0.6667, 0.182], ["C", 0.3333, 0.1667, 0.182], ["C", 0.5, 0.5, 0.182], ["C", 0.6667, 0.8333, 0.182], ["C", 0.5, 1.0, 0.182], ["C", 0.6667, 0.3333, 0.182], ["C", 0.8333, 0.6667, 0.182], ["C", 0.8333, 0.1667, 0.182], ["Si", 1.0, 0.5, 0.2242], ["Si", 0.1667, 0.8333, 0.2242], ["Si", 0.0, 0.0, 0.2242], ["Si", 0.1667, 0.3333, 0.2242], ["Si", 0.3333, 0.6667, 0.2242], ["Si", 0.3333, 0.1667, 0.2242], ["Si", 0.5, 0.5, 0.2242], ["Si", 0.6667, 0.8333, 0.2242], ["Si", 0.5, 1.0, 0.2242], ["Si", 0.6667, 0.3333, 0.2242], ["Si", 0.8333, 0.6667, 0.2242], ["Si", 0.8333, 0.1667, 0.2242], ["C", 0.1667, 0.6667, 0.2382], ["C", 0.3333, 0.0, 0.2382], ["C", 0.1667, 0.1667, 0.2382], ["C", 0.3333, 0.5, 0.2382], ["C", 0.5, 0.8333, 0.2382], ["C", 0.5, 0.3333, 0.2382], ["C", 0.6667, 0.6667, 0.2382], ["C", 0.8333, 0.0, 0.2382], ["C", 0.6667, 0.1667, 0.2382], ["C", 0.8333, 0.5, 0.2382], ["C", 0.0, 0.8333, 0.2382], ["C", 0.0, 0.3333, 0.2382], ["H", 0.1667, 0.6667, 0.2621], ["H", 0.3333, 0.0, 0.2621], ["H", 0.1667, 0.1667, 0.2621], ["H", 0.3333, 0.5, 0.2621], ["H", 0.5, 0.8333, 0.2621], ["H", 0.5, 0.3333, 0.2621], ["H", 0.6667, 0.6667, 0.2621], ["H", 0.8333, 0.0, 0.2621], ["H", 0.6667, 0.1667, 0.2621], ["H", 0.8333, 0.5, 0.2621], ["H", 0.0, 0.8333, 0.2621], ["H", 0.0, 0.3333, 0.2621], ["O", 0.1744, 0.3543, 0.6466], ["O", 0.1187, 0.8973, 0.8522], ["O", 0.35, 0.6737, 0.6459], ["Y", 0.7728, 0.3275, 0.9379], ["Zr", 0.4852, 0.8217, 0.9327], ["O", 0.6672, 0.0304, 0.7905], ["O", 0.8115, 0.5711, 0.7238], ["O", 0.3992, 0.7077, 0.8466], ["O", 0.983, 0.5031, 0.9625], ["O", 0.4949, 0.3991, 0.7136], ["O", 0.2557, 0.1102, 0.9065], ["O", 0.816, 0.1584, 0.9625], ["O", 0.5542, 0.2306, 0.9187], ["Y", 0.654, 0.4042, 0.8743], ["O", 0.1213, 0.1048, 0.8106], ["O", 0.177, 0.348, 0.9614], ["O", 0.9019, 0.832, 0.6916], ["O", 0.7156, 0.0243, 0.6981], ["Y", 0.8748, 0.9818, 0.7976], ["Y", 0.5014, 0.8327, 0.6793], ["O", 0.8885, 0.2371, 0.7545], ["Zr", 0.8812, 0.0018, 0.6769], ["Zr", 0.0789, 0.3206, 0.7304], ["O", 0.8525, 0.1501, 0.6461], ["O", 0.274, 0.7614, 0.6978], ["Y", 0.6625, 0.6512, 0.9282], ["O", 0.1276, 0.85, 0.7349], ["O", 0.4169, 0.7119, 0.7565], ["Y", 0.3394, 0.3305, 0.9306], ["Zr", 0.2447, 0.7457, 0.7446], ["O", 0.244, 0.3621, 0.7586], ["Y", 0.3445, 0.3208, 0.7978], ["Y", 0.9599, 0.3023, 0.8652], ["Y", 0.3066, 0.3002, 0.6782], ["O", 0.0819, 0.5361, 0.747], ["O", 0.7582, 0.4083, 0.7823], ["O", 0.4112, 0.9852, 0.8271], ["O", 0.7951, 0.6027, 0.8514], ["O", 0.6775, 0.2495, 0.723], ["O", 0.3486, 0.1769, 0.9649], ["O", 0.9365, 0.8044, 0.7888], ["Zr", 0.8574, 0.4288, 0.7438], ["O", 0.6415, 0.8115, 0.9639], ["O", 0.4947, 0.9941, 0.963], ["Y", 0.9051, 0.7954, 0.7403], ["O", 0.5214, 0.0078, 0.649], ["O", 0.8805, 0.8253, 0.9094], ["O", 0.9524, 0.0809, 0.8699], ["Y", 0.6682, 0.5755, 0.6852], ["O", 0.1441, 0.7967, 0.6457], ["Y", 0.4617, 0.8251, 0.8051], ["Zr", 0.4367, 0.5457, 0.7391], ["O", 0.3156, 0.1496, 0.6469], ["O", 0.194, 0.3358, 0.8972], ["O", 0.0125, 0.0009, 0.645], ["Zr", 0.3732, 0.0521, 0.9309], ["O", 0.3834, 0.6272, 0.912], ["O", 0.1461, 0.5213, 0.8693], ["O", 0.6723, 0.3592, 0.6482], ["O", 0.8138, 0.6627, 0.9656], ["O", 0.3092, 0.117, 0.7055], ["Y", 0.7203, 0.583, 0.8062], ["O", 0.9561, 0.3788, 0.7016], ["O", 0.3968, 0.1608, 0.7769], ["O", 0.2616, 0.4664, 0.7054], ["O", 0.1831, 0.8641, 0.9627], ["O", 0.9169, 0.2957, 0.9109], ["O", 0.573, 0.6868, 0.7065], ["Y", 0.9912, 0.7291, 0.9333], ["O", 0.051, 0.1586, 0.702], ["O", 0.5044, 0.4944, 0.963], ["O", 0.7537, 0.2796, 0.8512], ["Y", 0.1777, 0.1491, 0.8636], ["O", 0.3231, 0.6733, 0.9636], ["Zr", 0.6976, 0.0514, 0.7444], ["Y", 0.1524, 0.5433, 0.6732], ["O", 0.5404, 0.3566, 0.8282], ["O", 0.7296, 0.8054, 0.8239], ["Y", 0.1621, 0.9118, 0.685], ["Y", 0.8819, 0.0415, 0.9245], ["Zr", 0.4616, 0.1791, 0.7344], ["O", 0.2445, 0.7789, 0.7886], ["O", 0.8091, 0.9398, 0.7509], ["Y", 0.2474, 0.7787, 0.8681], ["O", 0.6642, 0.8793, 0.9102], ["O", 0.7836, 0.5179, 0.9158], ["O", 0.9674, 0.4706, 0.6447], ["O", 0.2761, 0.3618, 0.8402], ["Y", 0.8811, 0.8256, 0.8611], ["Y", 0.605, 0.1983, 0.8132], ["Y", 0.7614, 0.2507, 0.6744], ["O", 0.5299, 0.5273, 0.7768], ["Y", 0.1926, 0.9404, 0.8038], ["O", 0.4007, 0.9137, 0.905], ["Y", 0.1458, 0.5019, 0.9264], ["Zr", 0.3443, 0.5237, 0.8696], ["O", 0.5032, 0.479, 0.8936], ["O", 0.497, 0.489, 0.6488], ["O", 0.1292, 0.6859, 0.9086], ["O", 0.9898, 0.003, 0.9619], ["O", 0.4756, 0.9907, 0.7385], ["O", 0.6862, 0.8387, 0.6485]]}, "definitions": "The barrier for holes is the channel's valence edge less the insulator's, and that for electrons is the insulator's conduction edge less the channel's. By our own rule, the glass's valence edge passes over one filled level for every 20 anions, which in oxides usually puts it 0.2 to 0.7 eV under the highest, and with nitrogen can put it further. Its conduction edge passes over up to as many empty levels that are spread over fewer than ten atoms.", "notes_on_the_results": {"caveats": ["Half or more of this design's stacks partly crystallised, so its mean barriers aren't those of a wholly amorphous insulator."]}, "run_times": ["r²SCAN and HSE06 on the channel's crystal (8 atoms): 8 s on 16 vCPUs (Intel Xeon).", "melt, quench and vibrations of the glass with PET-MAD, 6 runs (98 atoms): 1,967 to 2,085 s each on 4 vCPUs (AMD EPYC).", "r²SCAN relaxation of the glass in the DFT code, 6 runs (98 atoms): 103 to 769 s each on 16 vCPUs (AMD EPYC, Intel Xeon).", "levels of the glass in the DFT code, once with HSE06 and twice with dielectric-dependent PBE0, 6 runs (98 atoms): 238 to 758 s each on 16 vCPUs (AMD EPYC, Intel Xeon).", "melt and quench of the insulator on the channel with PET-MAD, 10 runs (270 atoms): 672 to 1,290 s each on 16 vCPUs (AMD EPYC, Intel Xeon).", "r²SCAN relaxation of the stack in the DFT code, 10 runs (366 atoms): 202 to 340 s each on 16 vCPUs (Intel Xeon)."]}